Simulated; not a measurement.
{"material": "Fe₃Sn₂ with Pt on 4 of 12 Fe sites", "family": "alloyed compounds of solder joints and wire bonds", "design": {"compound": "Fe3Sn2", "pad_additive": "Pt", "pad_percent": 30, "solder_additive": "none", "solder_percent": 40}, "formula": "Fe2PtSn2", "started_from": "a structure of the plain compound from a list of calculated crystals, which a learned potential may have relaxed", "space_group_of_that_start": "R-3m", "method": "r²SCAN, at 0 K, with the cell and atoms relaxed and without spin–orbit coupling", "check_against_measurements": {"summary": "For plain compounds the change of volume passed its check against diffraction, where differences between two missed by 1.6 percentage points (root mean square, 106 crystals), or 2.1 for those of Fe and Co (19). So did an additive's effect on it in alloys without Fe or Co, missing by 0.8 in 10 series. The heat was compared with calorimetry on 52 crystals, and on 11 additions, whose effects it missed by 3.7 kJ for each mole of atoms, against a bar of 2.5, and the energy above rivals is unchecked.", "properties": {"change of volume": {"bar": "missed, with an error in an additive's effect of 1.01 percentage points in alloys with Fe or Co, the only ones that missed, against a bar of 1 and 1.7 for predicting no change", "least_change_taken_as_resolved": "2.2 percentage points"}, "heat of reaction": {"bar": "missed, with an error in a change of 11 kJ for each mole of atoms, against a bar of 8 and 27 for predicting no change", "least_change_taken_as_resolved": "11.1 kJ/mol of atoms"}}}, "warnings": "The compound is in the lowest of the ordered structures that were tried, which isn't always the one that is known, and it may form only when hot or under pressure. Most measured compounds of Cu, Ni, Fe and Co give out more heat than is calculated, so a positive heat needn't mean that one doesn't form. The rivals are the elements and a list of binary compounds, calculated in the same way, with no solid solutions or ternary compounds. Phonons aren't tested.", "volume_change_on_forming_from_the_solid_elements_percent": -5.14, "heat_of_formation_kJ_per_mole_of_atoms": -17.45, "energy_above_its_rivals_kJ_per_mole_of_atoms": 12.78, "rivals_lowest_mixture_by_shares_of_the_atoms": {"Fe": 0.4, "PtSn2": 0.6}, "largest_move_of_an_atom_on_relaxing_angstrom": 0.29, "largest_strain_of_the_cells_shape_percent": 3.5, "passes_the_test_of_stability": false, "test_of_stability": "On relaxing, no atom moves by over 0.6 Å and the cell's shape strains by at most 12%. The crystal also lies at most 5 kJ for each mole of atoms above its rivals, or, if the compound without additives already lies above its own rivals, at most 5 kJ more than that.", "volume_cubic_angstrom_per_atom": 17.824, "density_g_per_cm3": 10.14, "structure_before_relaxing": {"cell_angstrom": [[4.6075, -2.6601, 0.0], [4.6075, 2.6601, 0.0], [-3.0717, 0.0, 6.6589]], "symbols": ["Fe", "Pt", "Fe", "Fe", "Fe", "Pt", "Sn", "Sn", "Sn", "Sn"], "fractional_positions": [[0.87211, 0.39352, 0.65916], [0.39352, 0.39352, 0.65916], [0.39352, 0.87211, 0.65916], [0.60648, 0.12789, 0.34084], [0.12789, 0.60648, 0.34084], [0.60648, 0.60648, 0.34084], [0.89535, 0.89535, 0.68606], [0.10465, 0.10465, 0.31394], [0.6697, 0.6697, 0.00911], [0.3303, 0.3303, 0.99089]]}, "structure_after_relaxing": {"cell_angstrom": [[4.8399, -2.673, -0.0983], [4.8399, 2.673, -0.0983], [-3.3704, -0.0, 6.9572]], "symbols": ["Fe", "Pt", "Fe", "Fe", "Fe", "Pt", "Sn", "Sn", "Sn", "Sn"], "fractional_positions": [[0.86753, 0.37337, 0.65429], [0.39233, 0.39232, 0.69656], [0.37337, 0.86753, 0.65429], [0.62663, 0.13247, 0.34571], [0.13247, 0.62663, 0.34571], [0.60768, 0.60768, 0.30344], [0.87488, 0.87488, 0.66654], [0.12512, 0.12512, 0.33346], [0.68292, 0.68292, 0.00585], [0.31708, 0.31708, 0.99415]]}, "additives_sites": "One ordered arrangement, the lowest that the learned potential PET-MAD found on relaxing candidates. It also gave the starting volume.", "moments_from_a_parallel_start_bohr_magnetons": [2.88, 0.08, 2.88, 2.88, 2.88, 0.08, -0.05, -0.05, -0.04, -0.04], "unused_percentage": "Where the design's additive is \"none\", nothing is added, and the percentage beside it has no effect.", "run_times": ["search of arrangements with the learned potential PET-MAD (20 atoms): 78 s on 16 vCPUs (AMD EPYC).", "r²SCAN relaxation of the cell, 4 runs (10 atoms): 267 to 716 s each on 16 vCPUs (AMD EPYC, Intel Xeon)."]}